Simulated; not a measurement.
{"material": "Pb in Au", "family": "solutes and stacking faults in silver and gold", "design": {"metal": "Au", "solute": "Pb"}, "subject": "A solute's effect on the intrinsic stacking fault of an fcc metal", "method": "The DFT code: r²SCAN with PAW at 420 eV and Gaussian smearing of 0.2 eV, extrapolated to none. Periodic stacks of six close-packed layers of four atoms, with and without an intrinsic fault, have their atoms relaxed in a fixed cell, on a mesh of 15×15×5 k-points, or 17×17×6 in Cu. A solute's volume comes from the stress in a cube of 108 atoms, which the learned potential PET-OMat relaxes first. It has 6×6×6 k-points, or 3×3×3 where a solute off centre leaves too little symmetry, which moved three solutes' volumes by 0.3 to 0.8 Å³. Solutes from Ti to Co, Nb to Ru and Ta to Os are given a starting spin. If PET-OMat finds that a rattle lowers any stack with the solute, all four start from its rattled minima. Those stacks, and the ones with spin in Ag or Au, have 11×11×4 k-points, or 13×13×5 in Cu.", "check_against_measurements": {"summary": "Six pure metals' faults were compared with the medians of electron microscopy's values (among them Cockayne 1971, Stobbs 1971, Jenkins 1972, Carter 1977, Mills 1989 and Balk 2001), and the ratio between two of them was about 30% off. Five solutes' slopes were 1.6 mJ/m² off for each at.%, against 2.7 for predicting no change: Sn in Ag (Ruff 1967), and in Cu, where ours were all steeper, Al (Carter 1977 and others), Mn (Phil. Mag. A 56, 161, 1987), Zn (Howie 1961) and Ge (J. Phys. Soc. Japan 18 Suppl. II, 118, 1963), the last two being single alloys of 8 to 10 at.% that we set against other studies' pure Cu. A sixth, Mg in Al (Kritzinger 1967), whose measured change is within its own error, was missed by 36. Those slopes took the pure metal as the zero. After tests in thicker stacks the third layer replaced it, and the same five are then 0.95 mJ/m² off, which is no fresh test. Differences between solutes were tested only within Cu, while nothing checks a solute in Au or the added volume.", "properties": {"slope of the stacking-fault energy": {"bar": "missed, with an error of 1.6 mJ/m² on five solutes in Cu and Ag, which is just at the bar and beats the 2.7 of predicting no change, though counting an imprecise measurement in Al would make both about 15, and the slope's zero has since been changed", "least_change_taken_as_resolved": "2.4 mJ/m² per at.%"}}}, "limits": "All is at 0 K. The solute takes the place of a metal atom and lies at random, so it doesn't gather at the fault, and whether it would dissolve or precipitate isn't tested. Each solute has six images of itself two bond lengths away in its layer, with their spins parallel. The third layer is the slope's zero, which leaves out whatever the solute does from afar, as by swelling the lattice. For six solutes in Cu, five of them picked since their third layer lay far from the pure metal's value, stacks of twelve layers gave slopes within 1.0 mJ/m² of these with their own farthest layer as the zero, and within 2.6 with the pure metal as the zero. All four slopes that were checked in Cu were 0.4 to 1.2 mJ/m² too negative, so the sign of a slope smaller than that is unsure. A solute with spin starts from one state in each cell, and no lower one is sought. In the DFT code, another start lowered the unrelaxed stack with the solute beside the fault by 0.04 to 0.06 eV for Ti in Ag, by 0.02 for V in Au, and by under 0.01 for six other pairs. There 0.01 eV is 0.4 mJ/m² in the slope, so the sign of Ti's in Ag is unsure.", "values": [{"property": "volume that one dissolved atom adds", "value": 10.129, "unit": "Å³"}, {"property": "stacking-fault energy of the pure metal", "value": 32.428, "unit": "mJ/m²"}, {"property": "slope of the stacking-fault energy", "value": -5.469, "unit": "mJ/m² per at.%"}], "report": "Au is fcc here, with a = 4.124 Å and a bulk modulus of 153 GPa.\nIn the grain, Pb (in place of one Au, 12 neighbours at 3.00 Å and the next at 4.11) changes the volume by +10.13 Å³, or +58% of one Au atom's. The learned potential PET-OMat relaxed that cell, and r²SCAN's forces on it were too small to ask for a further step.\nAt 0 K, the intrinsic stacking fault of pure Au costs 32.4 mJ/m². With Pb as a quarter of the first, second or third layer from the fault, it costs -12.8, 18.5 or 37.0. In so thin a stack the solute's images can shift all three alike, so the third is taken as the zero. A random solution has the first two's differences from it on both sides of the fault, so each at.% changes the fault's energy by -5.47 mJ/m².", "cells": [{"cell": "clean grain", "dft_version": "0.2.0", "k_mesh": [6, 6, 6], "energy_eV": -1421658.4147126144, "stress_GPa": [[-0.0061, 0.0, 0.0], [0.0, -0.0061, 0.0], [0.0, 0.0, -0.0061]], "total_site_moment_bohr_magnetons": 0.0, "start_made_by": "the ideal lattice", "start_angstrom": {"symbols": ["Au", "Au", "Au", "Au", "Au", "Au", "Au", "Au", "Au", "Au", "Au", "Au", "Au", "Au", "Au", "Au", "Au", "Au", "Au", "Au", "Au", "Au", "Au", "Au", "Au", "Au", "Au", "Au", "Au", "Au", "Au", "Au", "Au", "Au", "Au", "Au", "Au", "Au", "Au", "Au", "Au", "Au", "Au", "Au", "Au", "Au", "Au", "Au", "Au", "Au", "Au", "Au", "Au", "Au", "Au", "Au", "Au", "Au", "Au", "Au", "Au", "Au", "Au", "Au", "Au", "Au", "Au", "Au", "Au", "Au", "Au", "Au", "Au", "Au", "Au", "Au", "Au", "Au", "Au", "Au", "Au", "Au", "Au", "Au", "Au", "Au", "Au", "Au", "Au", "Au", "Au", "Au", "Au", "Au", "Au", "Au", "Au", "Au", "Au", "Au", "Au", "Au", "Au", "Au", "Au", "Au", "Au", "Au"], "cell": [[12.3729, 0.0, 0.0], [0.0, 12.3729, 0.0], [0.0, 0.0, 12.3729]], "positions": [[0.0, 0.0, 0.0], [0.0, 2.06215, 2.06215], [2.06215, 0.0, 2.06215], [2.06215, 2.06215, 0.0], [0.0, 0.0, 4.1243], [0.0, 2.06215, 6.18645], [2.06215, 0.0, 6.18645], [2.06215, 2.06215, 4.1243], [0.0, 0.0, 8.2486], [0.0, 2.06215, 10.31075], [2.06215, 0.0, 10.31075], [2.06215, 2.06215, 8.2486], [0.0, 4.1243, 0.0], [0.0, 6.18645, 2.06215], [2.06215, 4.1243, 2.06215], [2.06215, 6.18645, 0.0], [0.0, 4.1243, 4.1243], [0.0, 6.18645, 6.18645], [2.06215, 4.1243, 6.18645], [2.06215, 6.18645, 4.1243], [0.0, 4.1243, 8.2486], [0.0, 6.18645, 10.31075], [2.06215, 4.1243, 10.31075], [2.06215, 6.18645, 8.2486], [0.0, 8.2486, 0.0], [0.0, 10.31075, 2.06215], [2.06215, 8.2486, 2.06215], [2.06215, 10.31075, 0.0], [0.0, 8.2486, 4.1243], [0.0, 10.31075, 6.18645], [2.06215, 8.2486, 6.18645], [2.06215, 10.31075, 4.1243], [0.0, 8.2486, 8.2486], [0.0, 10.31075, 10.31075], [2.06215, 8.2486, 10.31075], [2.06215, 10.31075, 8.2486], [4.1243, 0.0, 0.0], [4.1243, 2.06215, 2.06215], [6.18645, 0.0, 2.06215], [6.18645, 2.06215, 0.0], [4.1243, 0.0, 4.1243], [4.1243, 2.06215, 6.18645], [6.18645, 0.0, 6.18645], [6.18645, 2.06215, 4.1243], [4.1243, 0.0, 8.2486], [4.1243, 2.06215, 10.31075], [6.18645, 0.0, 10.31075], [6.18645, 2.06215, 8.2486], [4.1243, 4.1243, 0.0], [4.1243, 6.18645, 2.06215], [6.18645, 4.1243, 2.06215], [6.18645, 6.18645, 0.0], [4.1243, 4.1243, 4.1243], [4.1243, 6.18645, 6.18645], [6.18645, 4.1243, 6.18645], [6.18645, 6.18645, 4.1243], [4.1243, 4.1243, 8.2486], [4.1243, 6.18645, 10.31075], [6.18645, 4.1243, 10.31075], [6.18645, 6.18645, 8.2486], [4.1243, 8.2486, 0.0], [4.1243, 10.31075, 2.06215], [6.18645, 8.2486, 2.06215], [6.18645, 10.31075, 0.0], [4.1243, 8.2486, 4.1243], [4.1243, 10.31075, 6.18645], [6.18645, 8.2486, 6.18645], [6.18645, 10.31075, 4.1243], [4.1243, 8.2486, 8.2486], [4.1243, 10.31075, 10.31075], [6.18645, 8.2486, 10.31075], [6.18645, 10.31075, 8.2486], [8.2486, 0.0, 0.0], [8.2486, 2.06215, 2.06215], [10.31075, 0.0, 2.06215], [10.31075, 2.06215, 0.0], [8.2486, 0.0, 4.1243], [8.2486, 2.06215, 6.18645], [10.31075, 0.0, 6.18645], [10.31075, 2.06215, 4.1243], [8.2486, 0.0, 8.2486], [8.2486, 2.06215, 10.31075], [10.31075, 0.0, 10.31075], [10.31075, 2.06215, 8.2486], [8.2486, 4.1243, 0.0], [8.2486, 6.18645, 2.06215], [10.31075, 4.1243, 2.06215], [10.31075, 6.18645, 0.0], [8.2486, 4.1243, 4.1243], [8.2486, 6.18645, 6.18645], [10.31075, 4.1243, 6.18645], [10.31075, 6.18645, 4.1243], [8.2486, 4.1243, 8.2486], [8.2486, 6.18645, 10.31075], [10.31075, 4.1243, 10.31075], [10.31075, 6.18645, 8.2486], [8.2486, 8.2486, 0.0], [8.2486, 10.31075, 2.06215], [10.31075, 8.2486, 2.06215], [10.31075, 10.31075, 0.0], [8.2486, 8.2486, 4.1243], [8.2486, 10.31075, 6.18645], [10.31075, 8.2486, 6.18645], [10.31075, 10.31075, 4.1243], [8.2486, 8.2486, 8.2486], [8.2486, 10.31075, 10.31075], [10.31075, 8.2486, 10.31075], [10.31075, 10.31075, 8.2486]]}, "relaxed_by_dft_angstrom": {"symbols": ["Au", "Au", "Au", "Au", "Au", "Au", "Au", "Au", "Au", "Au", "Au", "Au", "Au", "Au", "Au", "Au", "Au", "Au", "Au", "Au", "Au", "Au", "Au", "Au", "Au", "Au", "Au", "Au", "Au", "Au", "Au", "Au", "Au", "Au", "Au", "Au", "Au", "Au", "Au", "Au", "Au", "Au", "Au", "Au", "Au", "Au", "Au", "Au", "Au", "Au", "Au", "Au", "Au", "Au", "Au", "Au", "Au", "Au", "Au", "Au", "Au", "Au", "Au", "Au", "Au", "Au", "Au", "Au", "Au", "Au", "Au", "Au", "Au", "Au", "Au", "Au", "Au", "Au", "Au", "Au", "Au", "Au", "Au", "Au", "Au", "Au", "Au", "Au", "Au", "Au", "Au", "Au", "Au", "Au", "Au", "Au", "Au", "Au", "Au", "Au", "Au", "Au", "Au", "Au", "Au", "Au", "Au", "Au"], "cell": [[12.3729, 0.0, 0.0], [0.0, 12.3729, 0.0], [0.0, 0.0, 12.3729]], "positions": [[0.0, 0.0, 0.0], [0.0, 2.06215, 2.06215], [2.06215, 0.0, 2.06215], [2.06215, 2.06215, 0.0], [0.0, 0.0, 4.1243], [0.0, 2.06215, 6.18645], [2.06215, 0.0, 6.18645], [2.06215, 2.06215, 4.1243], [0.0, 0.0, 8.2486], [0.0, 2.06215, 10.31075], [2.06215, 0.0, 10.31075], [2.06215, 2.06215, 8.2486], [0.0, 4.1243, 0.0], [0.0, 6.18645, 2.06215], [2.06215, 4.1243, 2.06215], [2.06215, 6.18645, 0.0], [0.0, 4.1243, 4.1243], [0.0, 6.18645, 6.18645], [2.06215, 4.1243, 6.18645], [2.06215, 6.18645, 4.1243], [0.0, 4.1243, 8.2486], [0.0, 6.18645, 10.31075], [2.06215, 4.1243, 10.31075], [2.06215, 6.18645, 8.2486], [0.0, 8.2486, 0.0], [0.0, 10.31075, 2.06215], [2.06215, 8.2486, 2.06215], [2.06215, 10.31075, 0.0], [0.0, 8.2486, 4.1243], [0.0, 10.31075, 6.18645], [2.06215, 8.2486, 6.18645], [2.06215, 10.31075, 4.1243], [0.0, 8.2486, 8.2486], [0.0, 10.31075, 10.31075], [2.06215, 8.2486, 10.31075], [2.06215, 10.31075, 8.2486], [4.1243, 0.0, 0.0], [4.1243, 2.06215, 2.06215], [6.18645, 0.0, 2.06215], [6.18645, 2.06215, 0.0], [4.1243, 0.0, 4.1243], [4.1243, 2.06215, 6.18645], [6.18645, 0.0, 6.18645], [6.18645, 2.06215, 4.1243], [4.1243, 0.0, 8.2486], [4.1243, 2.06215, 10.31075], [6.18645, 0.0, 10.31075], [6.18645, 2.06215, 8.2486], [4.1243, 4.1243, 0.0], [4.1243, 6.18645, 2.06215], [6.18645, 4.1243, 2.06215], [6.18645, 6.18645, 0.0], [4.1243, 4.1243, 4.1243], [4.1243, 6.18645, 6.18645], [6.18645, 4.1243, 6.18645], [6.18645, 6.18645, 4.1243], [4.1243, 4.1243, 8.2486], [4.1243, 6.18645, 10.31075], [6.18645, 4.1243, 10.31075], [6.18645, 6.18645, 8.2486], [4.1243, 8.2486, 0.0], [4.1243, 10.31075, 2.06215], [6.18645, 8.2486, 2.06215], [6.18645, 10.31075, 0.0], [4.1243, 8.2486, 4.1243], [4.1243, 10.31075, 6.18645], [6.18645, 8.2486, 6.18645], [6.18645, 10.31075, 4.1243], [4.1243, 8.2486, 8.2486], [4.1243, 10.31075, 10.31075], [6.18645, 8.2486, 10.31075], [6.18645, 10.31075, 8.2486], [8.2486, 0.0, 0.0], [8.2486, 2.06215, 2.06215], [10.31075, 0.0, 2.06215], [10.31075, 2.06215, 0.0], [8.2486, 0.0, 4.1243], [8.2486, 2.06215, 6.18645], [10.31075, 0.0, 6.18645], [10.31075, 2.06215, 4.1243], [8.2486, 0.0, 8.2486], [8.2486, 2.06215, 10.31075], [10.31075, 0.0, 10.31075], [10.31075, 2.06215, 8.2486], [8.2486, 4.1243, 0.0], [8.2486, 6.18645, 2.06215], [10.31075, 4.1243, 2.06215], [10.31075, 6.18645, 0.0], [8.2486, 4.1243, 4.1243], [8.2486, 6.18645, 6.18645], [10.31075, 4.1243, 6.18645], [10.31075, 6.18645, 4.1243], [8.2486, 4.1243, 8.2486], [8.2486, 6.18645, 10.31075], [10.31075, 4.1243, 10.31075], [10.31075, 6.18645, 8.2486], [8.2486, 8.2486, 0.0], [8.2486, 10.31075, 2.06215], [10.31075, 8.2486, 2.06215], [10.31075, 10.31075, 0.0], [8.2486, 8.2486, 4.1243], [8.2486, 10.31075, 6.18645], [10.31075, 8.2486, 6.18645], [10.31075, 10.31075, 4.1243], [8.2486, 8.2486, 8.2486], [8.2486, 10.31075, 10.31075], [10.31075, 8.2486, 10.31075], [10.31075, 10.31075, 8.2486]]}}, {"cell": "grain with one Pb", "site": "in place of one Au, 12 neighbours at 3.00 Å and the next at 4.11", "energy_from_the_grain_eV": 0.0, "k_mesh": [6, 6, 6], "energy_eV": -1420415.2465698575, "stress_GPa": [[-0.8232, 0.0, -0.0], [0.0, -0.8232, -0.0], [-0.0, -0.0, -0.8232]], "total_site_moment_bohr_magnetons": 0.0, "start_made_by": "relaxation in the learned potential PET-OMat", "start_angstrom": {"symbols": ["Pb", "Au", "Au", "Au", "Au", "Au", "Au", "Au", "Au", "Au", "Au", "Au", "Au", "Au", "Au", "Au", "Au", "Au", "Au", "Au", "Au", "Au", "Au", "Au", "Au", "Au", "Au", "Au", "Au", "Au", "Au", "Au", "Au", "Au", "Au", "Au", "Au", "Au", "Au", "Au", "Au", "Au", "Au", "Au", "Au", "Au", "Au", "Au", "Au", "Au", "Au", "Au", "Au", "Au", "Au", "Au", "Au", "Au", "Au", "Au", "Au", "Au", "Au", "Au", "Au", "Au", "Au", "Au", "Au", "Au", "Au", "Au", "Au", "Au", "Au", "Au", "Au", "Au", "Au", "Au", "Au", "Au", "Au", "Au", "Au", "Au", "Au", "Au", "Au", "Au", "Au", "Au", "Au", "Au", "Au", "Au", "Au", "Au", "Au", "Au", "Au", "Au", "Au", "Au", "Au", "Au", "Au", "Au"], "cell": [[12.3729, 0.0, 0.0], [0.0, 12.3729, 0.0], [0.0, 0.0, 12.3729]], "positions": [[0.001142, 0.002503, 0.005775], [0.001142, 2.122847, 2.126119], [2.121485, 0.002503, 2.126119], [2.121485, 2.122847, 0.005775], [0.001142, 0.002503, 4.116742], [0.001142, 2.059505, 6.192225], [2.058143, 0.002503, 6.192225], [2.072444, 2.073805, 4.146013], [0.001142, 0.002503, 8.267708], [0.001142, 2.122847, 10.258332], [2.121485, 0.002503, 10.258332], [2.072444, 2.073805, 8.238437], [0.001142, 4.11347, 0.005775], [0.001142, 6.188953, 2.062777], [2.072444, 4.142741, 2.077077], [2.058143, 6.188953, 0.005775], [0.001142, 4.153828, 4.1571], [0.001142, 6.188953, 6.192225], [2.070006, 4.129851, 6.192225], [2.070006, 6.188953, 4.133123], [0.001142, 4.153828, 8.22735], [0.001142, 6.188953, 10.321673], [2.072444, 4.142741, 10.307373], [2.070006, 6.188953, 8.251327], [0.001142, 8.264436, 0.005775], [0.001142, 10.25506, 2.126119], [2.072444, 8.235165, 2.077077], [2.121485, 10.25506, 0.005775], [0.001142, 8.224078, 4.1571], [0.001142, 10.318401, 6.192225], [2.070006, 8.248055, 6.192225], [2.072444, 10.304101, 4.146013], [0.001142, 8.224078, 8.22735], [0.001142, 10.25506, 10.258332], [2.072444, 8.235165, 10.307373], [2.072444, 10.304101, 8.238437], [4.112108, 0.002503, 0.005775], [4.14138, 2.073805, 2.077077], [6.187592, 0.002503, 2.062777], [6.187592, 2.059505, 0.005775], [4.152467, 0.002503, 4.1571], [4.12849, 2.071367, 6.192225], [6.187592, 0.002503, 6.192225], [6.187592, 2.071367, 4.133123], [4.152467, 0.002503, 8.22735], [4.14138, 2.073805, 10.307373], [6.187592, 0.002503, 10.321673], [6.187592, 2.071367, 8.251327], [4.152467, 4.153828, 0.005775], [4.12849, 6.188953, 2.074639], [6.187592, 4.129851, 2.074639], [6.187592, 6.188953, 0.005775], [4.129008, 4.13037, 4.133642], [4.129096, 6.188953, 6.192225], [6.187592, 4.130457, 6.192225], [6.187592, 6.188953, 4.133729], [4.129008, 4.13037, 8.250809], [4.12849, 6.188953, 10.309811], [6.187592, 4.129851, 10.309811], [6.187592, 6.188953, 8.250721], [4.152467, 8.224078, 0.005775], [4.14138, 10.304101, 2.077077], [6.187592, 8.248055, 2.074639], [6.187592, 10.318401, 0.005775], [4.129008, 8.247536, 4.133642], [4.12849, 10.306539, 6.192225], [6.187592, 8.247449, 6.192225], [6.187592, 10.306539, 4.133123], [4.129008, 8.247536, 8.250809], [4.14138, 10.304101, 10.307373], [6.187592, 8.248055, 10.309811], [6.187592, 10.306539, 8.251327], [8.263075, 0.002503, 0.005775], [8.233803, 2.073805, 2.077077], [10.253698, 0.002503, 2.126119], [10.253698, 2.122847, 0.005775], [8.222717, 0.002503, 4.1571], [8.246694, 2.071367, 6.192225], [10.31704, 0.002503, 6.192225], [10.302739, 2.073805, 4.146013], [8.222717, 0.002503, 8.22735], [8.233803, 2.073805, 10.307373], [10.253698, 0.002503, 10.258332], [10.302739, 2.073805, 8.238437], [8.222717, 4.153828, 0.005775], [8.246694, 6.188953, 2.074639], [10.302739, 4.142741, 2.077077], [10.31704, 6.188953, 0.005775], [8.246175, 4.13037, 4.133642], [8.246088, 6.188953, 6.192225], [10.305177, 4.129851, 6.192225], [10.305177, 6.188953, 4.133123], [8.246175, 4.13037, 8.250809], [8.246694, 6.188953, 10.309811], [10.302739, 4.142741, 10.307373], [10.305177, 6.188953, 8.251327], [8.222717, 8.224078, 0.005775], [8.233803, 10.304101, 2.077077], [10.302739, 8.235165, 2.077077], [10.253698, 10.25506, 0.005775], [8.246175, 8.247536, 4.133642], [8.246694, 10.306539, 6.192225], [10.305177, 8.248055, 6.192225], [10.302739, 10.304101, 4.146013], [8.246175, 8.247536, 8.250809], [8.233803, 10.304101, 10.307373], [10.302739, 8.235165, 10.307373], [10.302739, 10.304101, 8.238437]]}, "relaxed_by_dft_angstrom": {"symbols": ["Pb", "Au", "Au", "Au", "Au", "Au", "Au", "Au", "Au", "Au", "Au", "Au", "Au", "Au", "Au", "Au", "Au", "Au", "Au", "Au", "Au", "Au", "Au", "Au", "Au", "Au", "Au", "Au", "Au", "Au", "Au", "Au", "Au", "Au", "Au", "Au", "Au", "Au", "Au", "Au", "Au", "Au", "Au", "Au", "Au", "Au", "Au", "Au", "Au", "Au", "Au", "Au", "Au", "Au", "Au", "Au", "Au", "Au", "Au", "Au", "Au", "Au", "Au", "Au", "Au", "Au", "Au", "Au", "Au", "Au", "Au", "Au", "Au", "Au", "Au", "Au", "Au", "Au", "Au", "Au", "Au", "Au", "Au", "Au", "Au", "Au", "Au", "Au", "Au", "Au", "Au", "Au", "Au", "Au", "Au", "Au", "Au", "Au", "Au", "Au", "Au", "Au", "Au", "Au", "Au", "Au", "Au", "Au"], "cell": [[12.3729, 0.0, 0.0], [0.0, 12.3729, 0.0], [0.0, 0.0, 12.3729]], "positions": [[0.001142, 0.002503, 0.005775], [0.001142, 2.122847, 2.126119], [2.121485, 0.002503, 2.126119], [2.121485, 2.122847, 0.005775], [0.001142, 0.002503, 4.116742], [0.001142, 2.059505, 6.192225], [2.058144, 0.002503, 6.192225], [2.072444, 2.073805, 4.146013], [0.001142, 0.002503, 8.267708], [0.001142, 2.122847, 10.258332], [2.121485, 0.002503, 10.258332], [2.072444, 2.073805, 8.238437], [0.001142, 4.11347, 0.005775], [0.001142, 6.188953, 2.062777], [2.072444, 4.142741, 2.077077], [2.058144, 6.188953, 0.005775], [0.001142, 4.153828, 4.1571], [0.001142, 6.188953, 6.192225], [2.070006, 4.129851, 6.192225], [2.070006, 6.188953, 4.133123], [0.001142, 4.153828, 8.22735], [0.001142, 6.188953, 10.321673], [2.072444, 4.142741, 10.307373], [2.070006, 6.188953, 8.251327], [0.001142, 8.264436, 0.005775], [0.001142, 10.25506, 2.126119], [2.072444, 8.235165, 2.077077], [2.121485, 10.25506, 0.005775], [0.001142, 8.224078, 4.1571], [0.001142, 10.318401, 6.192225], [2.070006, 8.248055, 6.192225], [2.072444, 10.304101, 4.146013], [0.001142, 8.224078, 8.22735], [0.001142, 10.25506, 10.258332], [2.072444, 8.235165, 10.307373], [2.072444, 10.304101, 8.238437], [4.112109, 0.002503, 0.005775], [4.14138, 2.073805, 2.077077], [6.187592, 0.002503, 2.062777], [6.187592, 2.059505, 0.005775], [4.152467, 0.002503, 4.1571], [4.12849, 2.071367, 6.192225], [6.187592, 0.002503, 6.192225], [6.187592, 2.071367, 4.133123], [4.152467, 0.002503, 8.22735], [4.14138, 2.073805, 10.307373], [6.187592, 0.002503, 10.321673], [6.187592, 2.071367, 8.251327], [4.152467, 4.153828, 0.005775], [4.12849, 6.188953, 2.074639], [6.187592, 4.129851, 2.074639], [6.187592, 6.188953, 0.005775], [4.129008, 4.13037, 4.133642], [4.129096, 6.188953, 6.192225], [6.187592, 4.130457, 6.192225], [6.187592, 6.188953, 4.133729], [4.129008, 4.13037, 8.250808], [4.12849, 6.188953, 10.309811], [6.187592, 4.129851, 10.309811], [6.187592, 6.188953, 8.250721], [4.152467, 8.224078, 0.005775], [4.14138, 10.304101, 2.077077], [6.187592, 8.248055, 2.074639], [6.187592, 10.318401, 0.005775], [4.129008, 8.247536, 4.133642], [4.12849, 10.306539, 6.192225], [6.187592, 8.247449, 6.192225], [6.187592, 10.306539, 4.133123], [4.129008, 8.247536, 8.250808], [4.14138, 10.304101, 10.307373], [6.187592, 8.248055, 10.309811], [6.187592, 10.306539, 8.251327], [8.263075, 0.002503, 0.005775], [8.233804, 2.073805, 2.077077], [10.253698, 0.002503, 2.126119], [10.253698, 2.122847, 0.005775], [8.222717, 0.002503, 4.1571], [8.246694, 2.071367, 6.192225], [10.31704, 0.002503, 6.192225], [10.30274, 2.073805, 4.146013], [8.222717, 0.002503, 8.22735], [8.233804, 2.073805, 10.307373], [10.253698, 0.002503, 10.258332], [10.30274, 2.073805, 8.238437], [8.222717, 4.153828, 0.005775], [8.246694, 6.188953, 2.074639], [10.30274, 4.142741, 2.077077], [10.31704, 6.188953, 0.005775], [8.246175, 4.13037, 4.133642], [8.246088, 6.188953, 6.192225], [10.305178, 4.129851, 6.192225], [10.305178, 6.188953, 4.133123], [8.246175, 4.13037, 8.250808], [8.246694, 6.188953, 10.309811], [10.30274, 4.142741, 10.307373], [10.305178, 6.188953, 8.251327], [8.222717, 8.224078, 0.005775], [8.233804, 10.304101, 2.077077], [10.30274, 8.235165, 2.077077], [10.253698, 10.25506, 0.005775], [8.246175, 8.247536, 4.133642], [8.246694, 10.306539, 6.192225], [10.305178, 8.248055, 6.192225], [10.30274, 10.304101, 4.146013], [8.246175, 8.247536, 8.250808], [8.233804, 10.304101, 10.307373], [10.30274, 8.235165, 10.307373], [10.30274, 10.304101, 8.238437]]}}, {"cell": "close-packed stack, pure, with no fault", "dft_version": "0.2.0", "k_mesh": [15, 15, 5], "energy_eV": -315924.10330173257, "stress_GPa": [[-0.015, 0.0, -0.0], [0.0, -0.015, -0.0], [-0.0, -0.0, -0.097]], "total_site_moment_bohr_magnetons": 0.0, "start_made_by": "the ideal lattice", "start_angstrom": {"symbols": ["Au", "Au", "Au", "Au", "Au", "Au", "Au", "Au", "Au", "Au", "Au", "Au", "Au", "Au", "Au", "Au", "Au", "Au", "Au", "Au", "Au", "Au", "Au", "Au"], "cell": [[5.832217, -0.0, -0.0], [2.916108, 5.050848, -0.0], [0.0, -0.0, 14.285955]], "positions": [[0.0, 0.0, 0.0], [1.458054, 2.525424, -0.0], [2.916108, -0.0, -0.0], [4.374163, 2.525424, -0.0], [1.458054, 0.841808, 2.380993], [2.916108, 3.367232, 2.380993], [4.374163, 0.841808, 2.380993], [5.832217, 3.367232, 2.380993], [2.916108, 1.683616, 4.761985], [4.374163, 4.20904, 4.761985], [5.832217, 1.683616, 4.761985], [7.290271, 4.20904, 4.761985], [4.374163, 2.525424, 7.142978], [2.916108, -0.0, 7.142978], [1.458054, 2.525424, 7.142978], [-0.0, -0.0, 7.142978], [5.832217, 3.367232, 9.52397], [4.374163, 0.841808, 9.52397], [2.916108, 3.367232, 9.52397], [1.458054, 0.841808, 9.52397], [7.290271, 4.20904, 11.904963], [5.832217, 1.683616, 11.904963], [4.374163, 4.20904, 11.904963], [2.916108, 1.683616, 11.904963]]}, "relaxed_by_dft_angstrom": {"symbols": ["Au", "Au", "Au", "Au", "Au", "Au", "Au", "Au", "Au", "Au", "Au", "Au", "Au", "Au", "Au", "Au", "Au", "Au", "Au", "Au", "Au", "Au", "Au", "Au"], "cell": [[5.832217, 0.0, 0.0], [2.916108, 5.050848, 0.0], [0.0, 0.0, 14.285955]], "positions": [[0.0, 0.0, 0.0], [1.458054, 2.525424, 0.0], [2.916109, 0.0, 0.0], [4.374163, 2.525424, 0.0], [1.458054, 0.841808, 2.380993], [2.916108, 3.367232, 2.380993], [4.374163, 0.841808, 2.380993], [5.832217, 3.367232, 2.380993], [2.916108, 1.683616, 4.761985], [4.374162, 4.20904, 4.761985], [5.832217, 1.683616, 4.761985], [7.290271, 4.20904, 4.761985], [4.374163, 2.525424, 7.142978], [2.916109, 0.0, 7.142978], [1.458054, 2.525424, 7.142978], [0.0, 0.0, 7.142978], [5.832217, 3.367232, 9.52397], [4.374163, 0.841808, 9.52397], [2.916108, 3.367232, 9.52397], [1.458054, 0.841808, 9.52397], [7.290271, 4.20904, 11.904963], [5.832217, 1.683616, 11.904963], [4.374162, 4.20904, 11.904963], [2.916108, 1.683616, 11.904963]]}}, {"cell": "close-packed stack, pure, with a fault", "dft_version": "0.2.0", "k_mesh": [15, 15, 5], "energy_eV": -315924.04367956345, "stress_GPa": [[0.1428, 0.0055, 0.0061], [0.0055, 0.1492, -0.0035], [0.0061, -0.0035, -0.6227]], "total_site_moment_bohr_magnetons": 0.0, "start_made_by": "the ideal lattice", "start_angstrom": {"symbols": ["Au", "Au", "Au", "Au", "Au", "Au", "Au", "Au", "Au", "Au", "Au", "Au", "Au", "Au", "Au", "Au", "Au", "Au", "Au", "Au", "Au", "Au", "Au", "Au"], "cell": [[5.832217, -0.0, -0.0], [2.916108, 5.050848, -0.0], [-1.458054, 0.841808, 14.285955]], "positions": [[0.0, 0.0, 0.0], [1.458054, 2.525424, -0.0], [2.916108, -0.0, -0.0], [4.374163, 2.525424, -0.0], [1.458054, 0.841808, 2.380993], [2.916108, 3.367232, 2.380993], [4.374163, 0.841808, 2.380993], [5.832217, 3.367232, 2.380993], [2.916108, 1.683616, 4.761985], [4.374163, 4.20904, 4.761985], [5.832217, 1.683616, 4.761985], [7.290271, 4.20904, 4.761985], [4.374163, 2.525424, 7.142978], [5.832217, 5.050848, 7.142978], [1.458054, 2.525424, 7.142978], [2.916108, 5.050848, 7.142978], [5.832217, 3.367232, 9.52397], [4.374163, 0.841808, 9.52397], [2.916108, 3.367232, 9.52397], [1.458054, 0.841808, 9.52397], [1.458054, 4.20904, 11.904963], [0.0, 1.683616, 11.904963], [4.374163, 4.20904, 11.904963], [2.916108, 1.683616, 11.904963]]}, "relaxed_by_dft_angstrom": {"symbols": ["Au", "Au", "Au", "Au", "Au", "Au", "Au", "Au", "Au", "Au", "Au", "Au", "Au", "Au", "Au", "Au", "Au", "Au", "Au", "Au", "Au", "Au", "Au", "Au"], "cell": [[5.832217, 0.0, 0.0], [2.916108, 5.050848, 0.0], [-1.458054, 0.841808, 14.285955]], "positions": [[-7.6e-05, 4.4e-05, 0.008715], [1.457978, 2.525468, 0.008715], [2.916033, 4.4e-05, 0.008715], [4.374087, 2.525468, 0.008715], [1.45807, 0.841799, 2.394103], [2.916124, 3.367223, 2.394103], [4.374178, 0.841799, 2.394103], [5.832232, 3.367223, 2.394103], [2.916099, 1.683621, 4.766628], [4.374153, 4.209045, 4.766628], [5.832208, 1.683621, 4.766628], [7.290262, 4.209045, 4.766628], [4.374172, 2.525419, 7.138335], [5.832226, 5.050843, 7.138335], [1.458063, 2.525419, 7.138335], [2.916117, 5.050843, 7.138335], [5.832201, 3.367241, 9.51086], [4.374147, 0.841817, 9.51086], [2.916093, 3.367241, 9.51086], [1.458039, 0.841817, 9.51086], [1.45813, 4.208996, 11.896248], [7.6e-05, 1.683572, 11.896248], [4.374238, 4.208996, 11.896248], [2.916184, 1.683572, 11.896248]]}}, {"cell": "close-packed stack, one Pb, with no fault", "k_mesh": [15, 15, 5], "energy_eV": -314680.94582137174, "stress_GPa": [[0.1102, 0.0, 0.0], [0.0, 0.1102, -0.0], [0.0, -0.0, -0.1641]], "total_site_moment_bohr_magnetons": 0.0, "start_made_by": "the ideal lattice", "start_angstrom": {"symbols": ["Pb", "Au", "Au", "Au", "Au", "Au", "Au", "Au", "Au", "Au", "Au", "Au", "Au", "Au", "Au", "Au", "Au", "Au", "Au", "Au", "Au", "Au", "Au", "Au"], "cell": [[5.878886, 0.0, -0.0], [2.939443, 5.091264, -0.0], [0.0, -0.0, 14.40027]], "positions": [[0.0, 0.0, 0.0], [1.469721, 2.545632, -0.0], [2.939443, 0.0, -0.0], [4.409164, 2.545632, -0.0], [1.469721, 0.848544, 2.400045], [2.939443, 3.394176, 2.400045], [4.409164, 0.848544, 2.400045], [5.878886, 3.394176, 2.400045], [2.939443, 1.697088, 4.80009], [4.409164, 4.24272, 4.80009], [5.878886, 1.697088, 4.80009], [7.348607, 4.24272, 4.80009], [4.409164, 2.545632, 7.200135], [2.939443, -0.0, 7.200135], [1.469721, 2.545632, 7.200135], [-0.0, -0.0, 7.200135], [5.878886, 3.394176, 9.60018], [4.409164, 0.848544, 9.60018], [2.939443, 3.394176, 9.60018], [1.469721, 0.848544, 9.60018], [7.348607, 4.24272, 12.000225], [5.878886, 1.697088, 12.000225], [4.409164, 4.24272, 12.000225], [2.939443, 1.697088, 12.000225]]}, "relaxed_by_dft_angstrom": {"symbols": ["Pb", "Au", "Au", "Au", "Au", "Au", "Au", "Au", "Au", "Au", "Au", "Au", "Au", "Au", "Au", "Au", "Au", "Au", "Au", "Au", "Au", "Au", "Au", "Au"], "cell": [[5.878886, 0.0, 0.0], [2.939443, 5.091264, 0.0], [0.0, 0.0, 14.40027]], "positions": [[-0.0, 0.0, -0.0], [1.469721, 2.545632, -0.0], [2.939443, 0.0, -0.0], [4.409164, 2.545632, -0.0], [1.492335, 0.8616, 2.504035], [2.939443, 3.368064, 2.504035], [4.386551, 0.8616, 2.504035], [5.878886, 3.394176, 2.391174], [2.939443, 1.697088, 4.88689], [4.416218, 4.238647, 4.83119], [5.878886, 1.705233, 4.83119], [7.341553, 4.238647, 4.83119], [4.409164, 2.545632, 7.200135], [2.939443, 0.0, 7.200135], [1.469721, 2.545632, 7.200135], [-0.0, 0.0, 7.200135], [5.878886, 3.394176, 9.51338], [4.40211, 0.852617, 9.56908], [2.939443, 3.386031, 9.56908], [1.476775, 0.852617, 9.56908], [7.325994, 4.229664, 11.896235], [5.878886, 1.7232, 11.896235], [4.431778, 4.229664, 11.896235], [2.939443, 1.697088, 12.009096]]}}, {"cell": "close-packed stack, one Pb in layer 1 from a fault", "k_mesh": [15, 15, 5], "energy_eV": -314680.9696450921, "stress_GPa": [[0.2377, -0.0003, 0.0075], [-0.0003, 0.2374, -0.0043], [0.0075, -0.0043, -0.1645]], "total_site_moment_bohr_magnetons": 0.0, "start_made_by": "the ideal lattice", "start_angstrom": {"symbols": ["Pb", "Au", "Au", "Au", "Au", "Au", "Au", "Au", "Au", "Au", "Au", "Au", "Au", "Au", "Au", "Au", "Au", "Au", "Au", "Au", "Au", "Au", "Au", "Au"], "cell": [[5.878886, 0.0, -0.0], [2.939443, 5.091264, -0.0], [-1.469721, 0.848544, 14.40027]], "positions": [[0.0, 0.0, 0.0], [1.469721, 2.545632, -0.0], [2.939443, 0.0, -0.0], [4.409164, 2.545632, -0.0], [1.469721, 0.848544, 2.400045], [2.939443, 3.394176, 2.400045], [4.409164, 0.848544, 2.400045], [5.878886, 3.394176, 2.400045], [2.939443, 1.697088, 4.80009], [4.409164, 4.24272, 4.80009], [5.878886, 1.697088, 4.80009], [7.348607, 4.24272, 4.80009], [4.409164, 2.545632, 7.200135], [5.878886, 5.091264, 7.200135], [1.469721, 2.545632, 7.200135], [2.939443, 5.091264, 7.200135], [5.878886, 3.394176, 9.60018], [4.409164, 0.848544, 9.60018], [2.939443, 3.394176, 9.60018], [1.469721, 0.848544, 9.60018], [1.469721, 4.24272, 12.000225], [0.0, 1.697088, 12.000225], [4.409164, 4.24272, 12.000225], [2.939443, 1.697088, 12.000225]]}, "relaxed_by_dft_angstrom": {"symbols": ["Pb", "Au", "Au", "Au", "Au", "Au", "Au", "Au", "Au", "Au", "Au", "Au", "Au", "Au", "Au", "Au", "Au", "Au", "Au", "Au", "Au", "Au", "Au", "Au"], "cell": [[5.878886, 0.0, 0.0], [2.939443, 5.091264, 0.0], [-1.469721, 0.848544, 14.40027]], "positions": [[-0.001523, 0.000879, -0.00319], [1.483176, 2.537864, 0.005571], [2.938549, 0.014909, 0.008727], [4.395805, 2.538952, 0.008727], [1.490998, 0.860222, 2.50693], [2.939967, 3.36991, 2.50693], [4.386909, 0.861393, 2.50976], [5.879542, 3.393797, 2.385416], [2.936759, 1.698638, 4.892877], [4.417873, 4.237692, 4.8309], [5.879866, 1.709036, 4.827346], [7.33875, 4.235897, 4.827346], [4.415531, 2.546388, 7.200233], [5.881414, 5.085372, 7.200233], [1.462059, 2.550056, 7.210865], [2.9358, 5.093367, 7.18266], [5.86495, 3.402222, 9.556911], [4.410167, 0.847965, 9.555137], [2.951817, 3.402663, 9.545949], [1.468558, 0.833584, 9.545949], [1.472983, 4.215924, 11.895417], [0.024836, 1.707661, 11.895417], [4.410467, 4.241968, 12.012603], [2.919143, 1.708808, 11.893985]]}}, {"cell": "close-packed stack, one Pb in layer 2 from a fault", "k_mesh": [15, 15, 5], "energy_eV": -314680.91133123566, "stress_GPa": [[0.2738, 0.0008, 0.0029], [0.0008, 0.2747, -0.0017], [0.0029, -0.0017, -0.4246]], "total_site_moment_bohr_magnetons": 0.0, "start_made_by": "the ideal lattice", "start_angstrom": {"symbols": ["Au", "Au", "Au", "Au", "Pb", "Au", "Au", "Au", "Au", "Au", "Au", "Au", "Au", "Au", "Au", "Au", "Au", "Au", "Au", "Au", "Au", "Au", "Au", "Au"], "cell": [[5.878886, 0.0, -0.0], [2.939443, 5.091264, -0.0], [-1.469721, 0.848544, 14.40027]], "positions": [[0.0, 0.0, 0.0], [1.469721, 2.545632, -0.0], [2.939443, 0.0, -0.0], [4.409164, 2.545632, -0.0], [1.469721, 0.848544, 2.400045], [2.939443, 3.394176, 2.400045], [4.409164, 0.848544, 2.400045], [5.878886, 3.394176, 2.400045], [2.939443, 1.697088, 4.80009], [4.409164, 4.24272, 4.80009], [5.878886, 1.697088, 4.80009], [7.348607, 4.24272, 4.80009], [4.409164, 2.545632, 7.200135], [5.878886, 5.091264, 7.200135], [1.469721, 2.545632, 7.200135], [2.939443, 5.091264, 7.200135], [5.878886, 3.394176, 9.60018], [4.409164, 0.848544, 9.60018], [2.939443, 3.394176, 9.60018], [1.469721, 0.848544, 9.60018], [1.469721, 4.24272, 12.000225], [0.0, 1.697088, 12.000225], [4.409164, 4.24272, 12.000225], [2.939443, 1.697088, 12.000225]]}, "relaxed_by_dft_angstrom": {"symbols": ["Au", "Au", "Au", "Au", "Pb", "Au", "Au", "Au", "Au", "Au", "Au", "Au", "Au", "Au", "Au", "Au", "Au", "Au", "Au", "Au", "Au", "Au", "Au", "Au"], "cell": [[5.878886, 0.0, 0.0], [2.939443, 5.091264, 0.0], [-1.469721, 0.848544, 14.40027]], "positions": [[-0.025093, -0.011474, -0.088916], [1.467111, 2.5731, -0.088916], [2.961219, -0.012573, -0.093425], [4.407354, 2.546677, 0.00865], [1.47083, 0.847904, 2.400287], [2.941156, 3.393187, 2.412673], [4.409844, 0.849116, 2.410279], [5.878731, 3.393301, 2.410279], [2.963126, 1.708295, 4.902156], [4.4113, 4.216606, 4.902156], [5.855908, 1.710354, 4.902461], [7.348925, 4.242536, 4.796075], [4.409551, 2.545409, 7.286772], [5.886041, 5.087133, 7.231187], [1.470035, 2.554047, 7.221522], [2.932312, 5.086785, 7.221522], [5.885829, 3.395514, 9.59655], [4.411477, 0.841862, 9.59655], [2.932092, 3.39842, 9.588517], [1.467173, 0.850015, 9.581661], [1.481395, 4.23598, 11.955582], [0.000185, 1.696981, 11.958267], [4.398925, 4.237354, 11.945404], [2.938971, 1.708639, 11.945404]]}}, {"cell": "close-packed stack, one Pb in layer 3 from a fault", "k_mesh": [15, 15, 5], "energy_eV": -314680.8766369527, "stress_GPa": [[0.2903, 0.0021, -0.0021], [0.0021, 0.2928, 0.0012], [-0.0021, 0.0012, -0.6025]], "total_site_moment_bohr_magnetons": 0.0, "start_made_by": "the ideal lattice", "start_angstrom": {"symbols": ["Au", "Au", "Au", "Au", "Au", "Au", "Au", "Au", "Pb", "Au", "Au", "Au", "Au", "Au", "Au", "Au", "Au", "Au", "Au", "Au", "Au", "Au", "Au", "Au"], "cell": [[5.878886, 0.0, -0.0], [2.939443, 5.091264, -0.0], [-1.469721, 0.848544, 14.40027]], "positions": [[0.0, 0.0, 0.0], [1.469721, 2.545632, -0.0], [2.939443, 0.0, -0.0], [4.409164, 2.545632, -0.0], [1.469721, 0.848544, 2.400045], [2.939443, 3.394176, 2.400045], [4.409164, 0.848544, 2.400045], [5.878886, 3.394176, 2.400045], [2.939443, 1.697088, 4.80009], [4.409164, 4.24272, 4.80009], [5.878886, 1.697088, 4.80009], [7.348607, 4.24272, 4.80009], [4.409164, 2.545632, 7.200135], [5.878886, 5.091264, 7.200135], [1.469721, 2.545632, 7.200135], [2.939443, 5.091264, 7.200135], [5.878886, 3.394176, 9.60018], [4.409164, 0.848544, 9.60018], [2.939443, 3.394176, 9.60018], [1.469721, 0.848544, 9.60018], [1.469721, 4.24272, 12.000225], [0.0, 1.697088, 12.000225], [4.409164, 4.24272, 12.000225], [2.939443, 1.697088, 12.000225]]}, "relaxed_by_dft_angstrom": {"symbols": ["Au", "Au", "Au", "Au", "Au", "Au", "Au", "Au", "Pb", "Au", "Au", "Au", "Au", "Au", "Au", "Au", "Au", "Au", "Au", "Au", "Au", "Au", "Au", "Au"], "cell": [[5.878886, 0.0, 0.0], [2.939443, 5.091264, 0.0], [-1.469721, 0.848544, 14.40027]], "positions": [[-0.002515, 0.001452, -0.082417], [1.464504, 2.548644, -0.023997], [2.940093, -0.006075, -0.01712], [4.41475, 2.548106, -0.01712], [1.445222, 0.836389, 2.31274], [2.93772, 3.421471, 2.31274], [4.432873, 0.834856, 2.313032], [5.878728, 3.394267, 2.418215], [2.938326, 1.697733, 4.803349], [4.408357, 4.243186, 4.802334], [5.877894, 1.697612, 4.804522], [7.347658, 4.243317, 4.804522], [4.433056, 2.558356, 7.295177], [5.879812, 5.064211, 7.295177], [1.445357, 2.559699, 7.297508], [2.939822, 5.091045, 7.189543], [5.876439, 3.395589, 9.678569], [4.416777, 0.844149, 9.619252], [2.941612, 3.403518, 9.614269], [1.462715, 0.841995, 9.614269], [1.477862, 4.236887, 11.991875], [0.009121, 1.692955, 11.991875], [4.404307, 4.245525, 12.006302], [2.933909, 1.700283, 11.978082]]}}], "run_times": ["r²SCAN equation of state in the DFT code (1 atoms): 14 s on 16 vCPUs (Intel Xeon).", "vibrations with the learned potential PET-OMat (108 atoms): 68 s on 16 vCPUs (Intel Xeon).", "search for sites, and vibrations, with the learned potential PET-OMat (108 atoms): 79 s on 16 vCPUs (AMD EPYC).", "r²SCAN relaxation, 4 runs (24 to 108 atoms): 36 to 470 s each on 16 vCPUs (AMD EPYC, Intel Xeon).", "r²SCAN relaxation, 4 runs (24 atoms): 57 to 501 s each on 60 vCPUs (AMD EPYC).", "search for states of lower symmetry with the learned potential PET-OMat (24 atoms): 21 s on 16 vCPUs (AMD EPYC)."]}